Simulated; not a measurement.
{"formula": "CdFe2O4", "space_group": "Fd-3m", "property": "surface energy and band edges", "of": {"face": "(1 1 0)", "terminations": ["O, with Fe at 0.22 Å beneath it as cut", "CdFeO2, with O at 1.33 Å beneath it as cut"]}, "method": {"name": "r²SCAN+U (U = 2.5 eV on Fe) on a slab", "program": "dft"}, "notes": ["The cut breaks 14.9 Fe–O (2.04 to 2.05 Å) and 3.7 Cd–O (2.15 Å) bonds per nm², for the two new faces together.", "The slab's two sides differ, so its energy and stress are their means, and any pair of numbers is in the order of the terminations.", "With a U, the d or f electrons at a face may have several states, and no other was sought.", "The slab is bare and stoichiometric. A learned potential (PET-OMat) chose its cut.", "The remaining notes are on the crystal's structure and ground state.", "In our tests on oxides, the gap in r²SCAN with a U missed measured ones by 0.5 eV on average, and was about as often too wide as too narrow.", "r²SCAN+U can choose the wrong magnetic order, or give one to a crystal that really has none."], "caution": "Some of these results are doubtful; see the notes after them.", "values": {"mean_surface_energy_J_per_m2": null, "ionisation_energy_eV": null, "electron_affinity_eV": null}, "structure": {"origin_choice": 2, "cell": {"a": 8.733}, "sites": [["Cd", "8a", 0.125, 0.125, 0.125], ["Fe", "16d", 0.5, 0.5, 0.5], ["O", "32e", 0.2673, 0.2673, 0.2673]], "relaxed_in": "r²SCAN+U (U = 2.5 eV on Fe)", "starting_structure": "a calculated one from the Materials Project", "slab": {"atoms": 84, "thickness_A": 18.6, "surface_cell": {"a": 6.19, "b": 8.69, "gamma": 90.0}}}, "ground_state": {"method": "r²SCAN+U", "program": "dft", "energy_above_hull_meV_per_atom": 15, "magnetic_order": "antiferromagnetic"}, "notes_on_the_results": {"notes": ["Those differ slightly, which adds to the error of any difference between the runs, and can by itself fail a check.", "As cut, the slab has an electric field inside, from a polar cut or from charge that passes between its sides, and it wasn't relaxed. Another termination of this face needn't have one. Such a field tilts a slab's levels, and makes its energy depend on its thickness. So its figures are unreliable, and none is given as a value.", "The remaining notes are on the crystal's structure and ground state.", "In its magnetic order, a distortion strains the crystal by up to 0.5%, which is averaged out in the structure that is given."], "on_the_method": {"known_error": "None applies, since it gives no value."}}, "run_times": {"this_property": ["The learned potential PET-OMat, first guess at the structure, which DFT may not use (28 atoms): 12 s on 4 vCPUs (Intel Xeon).", "The learned potential PET-OMat, screening and relaxations of candidate slabs, 5 runs: from 1.7 min (at most 96 atoms, 1 face) to 10 min (at most 184 atoms, 2 faces) on 16 vCPUs (AMD EPYC), summing to 23 min.", "r²SCAN+U single point, 21 runs (spin-polarised): from 23 s (28 atoms, 105 k-points) to 16 min (168 atoms, 4 k-points, cell with vacuum) on 16 vCPUs, summing to 1.8 h.", "r²SCAN+U single point, 4 runs (28 atoms, spin-polarised): from 17 s (48 k-points) to 59 s (40 k-points) on 4 vCPUs (AMD EPYC), summing to 2.7 min.", "r²SCAN+U single point, 3 runs (spin-polarised, cell with vacuum): from 15 min (112 atoms, 54 k-points) to 58 min (168 atoms, 30 k-points) on 32 vCPUs, summing to 98 min.", "r²SCAN+U relaxation in a fixed cell, 6 runs (spin-polarised, cell with vacuum): from 4.4 min (112 atoms, 4 k-points, 10 steps) to 77 min (168 atoms, 6 k-points, 15 steps) on 16 vCPUs (AMD EPYC), summing to 1.8 h.", "r²SCAN+U single point with band energies, 3 runs (spin-polarised, cell with vacuum): from 11 min (112 atoms, 15 k-points, bands at 17 k-points) to 28 min (168 atoms, 9 k-points, bands at 14 k-points) on 16 vCPUs (AMD EPYC), summing to 52 min.", "r²SCAN+U single point with band energies (28 atoms, 32 k-points, bands at 1 k-point, spin-polarised): 28 s on 4 vCPUs (AMD EPYC).", "HSE06 single point with band energies (28 atoms, 32 k-points, bands at 3 k-points, spin-polarised): 4.1 min on 16 vCPUs (AMD EPYC).", "HSE06 single point, 3 runs (spin-polarised, cell with vacuum): from 8.3 min (112 atoms, 2 k-points) to 17 min (112 atoms, 4 k-points) on 16 vCPUs (AMD EPYC), summing to 38 min.", "r²SCAN+U single point (84 atoms, 12 k-points, spin-polarised, cell with vacuum): 22 min on 16 vCPUs (AMD EPYC).", "Together these used 148 vCPU-hours.", "These runs were for 7 cuts of its faces together."]}}